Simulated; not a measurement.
{"formula": "Cs2As2O5", "space_group": "P1", "property": "spin–orbit splittings at the band edges", "method": {"name": "r²SCAN with spin–orbit coupling", "program": "dft", "known_error": "In our tests on 11 semiconductors with no atom heavier than tellurium, r²SCAN's split-off energies were typically 5% under the measured ones (in Carrier and Wei, arXiv:cond-mat/0403409), while its gaps are usually too narrow, and its spin splittings have had only one test against measurement (Sakano et al., arXiv:1205.3005)."}, "notes": ["The bands, and so the gap, were made self-consistent with spin–orbit coupling, with no atom moved.", "Coordinates of k are in the reciprocal axes of the conventional cell.", "The remaining notes are on the crystal's structure and ground state.", "The gap in r²SCAN is typically 20 to 30% too narrow, by our tests."], "caution": "The crystal's structure or ground state is in some doubt; see the notes after the results.", "structure": {"cell": {"a": 5.131, "b": 7.056, "c": 6.637, "alpha": 60.44, "beta": 74.12, "gamma": 62.89}, "sites": [["Cs", "1a", 0, 0, 0], ["Cs", "1a", 0.2055, 0.2985, 0.3352], ["As", "1a", 0.4052, 0.5779, 0.6211], ["As", "1a", 0.7821, 0.7292, 0.7019], ["O", "1a", 0.078, 0.4699, 0.8342], ["O", "1a", 0.0891, 0.8454, 0.5232], ["O", "1a", 0.5171, 0.5654, 0.8615], ["O", "1a", 0.6046, -0.0605, 0.7936], ["O", "1a", 0.6743, 0.765, 0.454]], "relaxed_in": "r²SCAN", "starting_structure": "a guess, made by putting other elements into a known structure and scaling its cell"}, "values": {"r²SCAN_gap_without_the_coupling_eV": 4.42, "r²SCAN_gap_with_the_coupling_eV": 4.41, "valence_top_at": "zone-boundary point k = (0.5, 0.5, 0.5)", "conduction_bottom_at": "zone-boundary point k = (0, 0, 0.5)", "valence_spin_splitting_meV": 0, "valence_spin_splitting_coefficient_α_eV_Å": "under 0.05", "conduction_spin_splitting_meV": 0, "conduction_spin_splitting_coefficient_α_eV_Å": "under 0.05"}, "ground_state": {"method": "r²SCAN", "program": "dft", "energy_above_hull_meV_per_atom": 42, "magnetic_order": "none"}, "notes_on_the_results": {"notes": ["Without the coupling, neither edge is a threefold level that lies clear of the other bands, so no split-off energy is given.", "Spins at the valence edge: the band's two branches lie within 1 meV of each other. Near the zone-boundary point k = (0.5, 0.5, 0.5) they have no splitting that is linear in k, or one with a coefficient under 0.05 eV Å. The fit gives about 0.028, which is too small to be resolved here.", "Spins at the conduction edge: the band's two branches lie within 1 meV of each other. Near the zone-boundary point k = (0, 0, 0.5) they have no splitting that is linear in k, or one with a coefficient under 0.05 eV Å. The fit gives about 0.043, which is too small to be resolved here.", "The remaining notes are on the crystal's structure and ground state.", "The crystal's relaxation moved far from the starting structure."]}, "run_times": {"this_property": ["r²SCAN+SOC single point with band energies (9 atoms, 60 k-points, with a search for the band edges over many further k-points): 32 s on 16 vCPUs (Intel Xeon)."]}}